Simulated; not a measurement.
{"fragment": "Ta(NH)Cl5", "formula": "TaHNCl5", "face": "ε-TaN(10-11)", "about": "Part of a network of reactions for the thermal atomic layer deposition of TaN on itself. The slab was cut from the crystal at rev-vdW-DF2's lattice (a = 5.210, c = 2.913 Å), and is 9.2 Å thick, with its lowest 58% of atoms held and N outermost. In rev-vdW-DF2 it had the lowest surface energy of 12 endings with the film's own formula, of 4 low-index faces that aren't polar, each in its smallest cell. In rev-vdW-DF2's tests of this slab with Cl, CO and an adatom, a finer k-mesh than the energies' moved an energy of adsorption by up to 0.02 eV (0.7%), a wider cell (where the site was the same) by 0.006 eV (0.3%), and more held layers by 0.03 eV (1.1%), where the percentages are of those energies' mean size. Vibrations are taken on a rigid slab, so by the reduced mass the stretch of a bond to one of its N, other than H's, can be a quarter or more too low. The film is taken to be this form of the crystal, though it may grow in another, or be amorphous.", "method": "Plane-wave PAW DFT. rev-vdW-DF2 made the structures and vibrations, from starts that learned potentials proposed, and r²SCAN+rVV10, optB88-vdW and RPBE are single points on those structures. optB88-vdW is close kin to rev-vdW-DF2, so their agreement shows little, and RPBE has no dispersion, so it binds large fragments too weakly. A star marks what is adsorbed. Each fragment is alone in its cell on a clean face, where a film that grows is crowded and rough. Energies are electronic, with no zero-point energy unless they say so. The slab is Ta48N48, with its lowest 56 atoms held, in a cell of 1.12 nm² by 27.5 Å, with a dipole correction. Its k-mesh is 2×2 shifted for structures and 3×3 shifted for energies, which are extrapolated from a Gaussian smearing of 0.2 eV. Each energy had a search for lower electronic states. rev-vdW-DF2's also tested for a magnet, and the other methods have spin only where it found one. Free molecules and solids were relaxed in rev-vdW-DF2 too, in cells and meshes of their own, and each method has one cutoff for them and the slab. Atoms count as bonded within 1.22 times the sum of their covalent radii plus 0.1 Å, and hollows of different stacking aren't told apart. Wavenumbers are with the slab held still, so by the reduced mass the stretch of a bond to one of its atoms is too low, by up to about half where that atom is much the lighter.", "search": "The learned potential PET-MAD relaxed 112 starts, which were made by docking it at random sites. It then tried 96 changes to the lowest. Another learned potential relaxed 144 more starts. DFT relaxed 4 of the proposed structures.", "known_errors": ["Against 9 binding energies of H, O and small molecules on Ru, Rh and Ir, derived from measurements, the mean absolute error was 0.33 eV (29% of the mean size) in rev-vdW-DF2, 0.49 (43%) in r²SCAN+rVV10, 0.33 (29%) in optB88-vdW and 0.29 (25%) in RPBE. In rev-vdW-DF2, all of them were too strong. RPBE's error is mostly that of NH₃ and two alkanes, which it binds too weakly or not at all. In rev-vdW-DF2, 7 differences between them of over 0.2 eV (0.61 on average) were 25% off, and 100% had the right sign. So rev-vdW-DF2 missed our pass mark (0.2 eV and 25%, with differences under 50% off and 85% right in sign). Trends between faces are barely tested. No measured case had a halogen, a precursor or a large ligand, or was on Mo or a compound.", "In all 26 whole reactions that were checked against tabulated enthalpies (of metal halides, carbonyls and RuO₄), all four methods put the way from the gaseous precursor to the film too far uphill, by a mean 1.6 to 1.9 eV a molecule (47% to 57% of the mean size). Their spread doesn't show this error, and how it's shared among the steps is unknown.", "A random 75 early fragments were searched again, about three times as hard and from another seed. In rev-vdW-DF2 that found a state over 0.1 eV lower (3% of a mean formation energy) in 6 of them, by at most 0.8 eV. The larger ones among them had had about 50 to 65 starts on PET-MAD, where later ones have 112."], "first_starts_that_became_something_else_on_PET-MAD": {"Ta(NH)Cl3* + 2 Cl*": 52, "Ta(NH)Cl2* + 3 Cl*": 20, "Ta(NH)Cl4* + Cl*": 20, "TaNCl5* + H*": 1}, "formation_energy_eV": {"reaction": "Ta(solid) + 5 HCl(g) + NH3(g) → Ta(NH)Cl5* + 3.5 H2(g)", "rev-vdW-DF2": -8.54, "r²SCAN+rVV10": -9.18, "optB88-vdW": -9.06, "RPBE": -5.98, "range": "3.20 eV, 39% of their mean size (0.64 eV without RPBE)", "signs": "agree"}, "in_rev-vdW-DF2": {"bonded": "Ta to 4 Ta; Cl to 1 Ta (×3); N to 2 Ta", "bonds_to_the_slab_Å": {"Ta1–Ta(s)": [3.31, 3.48, 3.53, 3.56], "Cl2–Ta(s)": [2.54], "Cl3–Ta(s)": [2.54], "Cl5–Ta(s)": [2.44], "N7–Ta(s)": [2.1, 2.15]}, "own_bonds_Å": {"Ta1–Cl2": 2.44, "Ta1–Cl3": 2.59, "Ta1–Cl4": 2.37, "Ta1–Cl5": 2.63, "Ta1–Cl6": 2.35, "Ta1–N7": 2.06, "N7–H8": 1.03}, "bader_charge_e": -1.7, "bader_charges_e": {"Ta1": 2.12, "Cl2": -0.56, "Cl3": -0.58, "Cl4": -0.54, "Cl5": -0.59, "Cl6": -0.51, "N7": -1.41, "H8": 0.36}, "work_function_eV": {"clean": 4.28, "with_it": 5.46}, "d_band_centre_of_the_bonded_atoms_when_clean_eV": 0.9, "largest_move_of_a_slab_atom_Å": 0.2, "wavenumbers_cm-1": "39 54 73 81 95 107 127 133 166 180 194 203 244 263 274 289 305 342 482 505 619 752 1022 3292", "poses_and_their_eV_above_it_on_the_structures_mesh": [["Ta to 4 Ta; Cl to 1 Ta (×3); N to 2 Ta", 0.0], ["Ta to 1 Ta; Cl to 1 Ta (×2); N to 2 Ta", 0.47], ["Cl to 1 Ta (×2); N to 2 Ta", 0.47], ["Cl to 2 Ta; Cl to 1 Ta; N to 2 Ta", 0.7]], "structure_Å": "Ta1 0.00 0.00 1.96; Cl2 -2.35 -0.60 1.75; Cl3 -0.78 2.47 1.96; Cl4 2.15 -0.45 2.84; Cl5 -0.07 -2.63 1.96; Cl6 -0.62 0.22 4.21; N7 1.15 1.02 0.60; H8 2.01 1.32 1.09; Ta(s) 1.46 -0.02 -1.20; Ta(s) -1.98 -0.03 -0.69; Ta(s) 0.21 -2.60 -0.46; Ta(s) 0.12 2.62 -0.40"}, "run_times": ["a search for a fragment's poses with the learned potential PET-MAD (104 atoms): 1,385 s on 16 vCPUs (Intel Xeon).", "relaxations with a learned potential, and not DFT (104 atoms): 27 s on one shared H100.", "rev-vdW-DF2 relaxation of a slab, 5 runs (96 to 104 atoms): 72 to 716 s each on 16 vCPUs (AMD EPYC, Intel Xeon).", "rev-vdW-DF2 single point on a slab, with a search for lower electronic states, 3 runs (96 to 104 atoms): 88 to 890 s each on 16 vCPUs (AMD EPYC, Intel Xeon).", "r²SCAN+rVV10 single point on a slab, with a search for lower electronic states, 2 runs (96 to 104 atoms): 280 to 321 s each on 16 vCPUs (AMD EPYC, Intel Xeon).", "optB88-vdW single point on a slab, with a search for lower electronic states, 2 runs (96 to 104 atoms): 121 to 127 s each on 16 vCPUs (AMD EPYC, Intel Xeon).", "RPBE single point on a slab, with a search for lower electronic states, 2 runs (96 to 104 atoms): 103 to 204 s each on 16 vCPUs (Intel Xeon).", "rev-vdW-DF2 force constants of an adsorbate by finite differences in the DFT code, 2 runs (104 atoms): 1,121 to 1,232 s each on 16 vCPUs (Intel Xeon)."]}